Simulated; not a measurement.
{"material": "amorphous SiO₂/largely crystalline HfO₂ with an oxide layer of 50% In and 50% Na", "family": "dipole layers between amorphous silica and largely crystalline hafnia", "design": {"dopant": "Na", "codopant": "In", "share": 50}, "added_cations_1e14_per_cm2": {"In": 3.63, "Na": 3.63}, "method": "Learned potentials made this structure. NEP89 quenched the two films, and PET-MAD relaxed them, and then, with every mass set to 25 u, melted the middle of the stack at 5000 K, held it at 3200 K for 4.5 ps, cooled it to 1400 K in 9 ps and then to 100 K, and relaxed it. r²SCAN at 500 eV (PAW, Γ point, dipole correction) then relaxed it for up to 12 steps, towards 0.12 eV/Å. Atoms tagged 0 stayed where the potentials put them, and those tagged 2 moved as one body. The undoped stacks' and crystalline oxides' values were calculated beforehand in the DFT code, with the same PAW files. A threshold shift is the vacuum step of a blank, which is the same stack with a layer of HfO₂, less this stack's.", "check_against_measurements": "This method missed its check: for six elements, differences between mean shifts were 0.32 V off, where 0.25 was allowed and predicting no change gives 0.44. That supports a large change's direction, and not its size. The other quantities are unchecked. No measured shift was compared for In. No measured shift was compared for Na.", "limits": "There is no silicon channel, gate metal or fixed charge, and the layer was put at the interface by hand. The potentials have no explicit long-range electrostatics. PET-MAD's energies favour large dipoles more than r²SCAN's do, so it probably exaggerates differences between layers. The slab's free faces can set its gap. The melt's height is fixed by an assumed volume for each oxide, which the added thickness mostly repeats.", "note": "This is one small glass. Its step scatters from glass to glass by 0.6 to 1.2 V, depending on the layer, so only the mean of many is a prediction. A state's shares are as the DFT code divides it among the atoms, and another division would give other shares.", "zero_of_the_shifts": "The blank only adds HfO₂ to HfO₂, which should shift nothing, yet its vacuum step lies 0.26 ± 0.05 V from that of the stack with no layer, for an unknown cause. So the zero of these shifts is unsure by about that much, and those from the blank were mostly more negative than the measured ones.", "threshold_shift_of_all_cells_V": {"mean": -0.918, "standard_error": 0.085, "cells": 128, "mean_from_the_stack_with_no_layer": -0.653}, "r2SCAN": {"vacuum_step_hafnia_less_silica_eV": -1.991, "slab_gap_eV": 2.345, "highest_filled_state_shares": {"O": 0.94, "Si": 0.0, "Hf": 0.01, "Na": 0.01, "In": 0.04}, "lowest_empty_state_shares": {"O": 0.47, "Si": 0.0, "Hf": 0.15, "Na": 0.0, "In": 0.38}, "threshold_shift_V": 0.603, "largest_force_left_eV_per_angstrom": 0.089, "dopants": {"In": {"effective_coordination_number": 4.34, "oxygen_bond_angstrom": 2.122, "share_of_its_oxygens_on_Si": 0.27, "share_of_its_oxygens_on_Hf": 0.73}, "Na": {"effective_coordination_number": 4.15, "oxygen_bond_angstrom": 2.364, "share_of_its_oxygens_on_Si": 0.71, "share_of_its_oxygens_on_Hf": 0.29}}, "Si_O_Si_bridges": 45, "oxygens_on_one_Si": 7, "O_O_bonds": 0}, "structure_from_the_learned_potentials": {"cell_angstrom": [10.5, 10.5, 29.0], "elements": "O O O Si O O Si Si O O O O O O Si O O Si Si O O O Si O O Si Si Si Si O O O Si Si O O O O O O O O O Si O Si O O O O O O Si Si Si O Si O Si O Si O O Si O Si Si O O O O O O O Hf O O O Hf O O O Hf O O O O Hf Hf Hf O Hf Hf Hf O Hf Hf O Hf O Hf Hf O O O Hf Hf O O O O O Hf O O O Hf O O O Hf Hf O Hf O Hf Hf O O O O O O O O O Hf O O O O O O O O Na O O In O In Na In In O O Na O Na O", "tags": "0010101110110011100001100000111101010111100011001100110001111111000011002121222112111212221121211121112122122111121222122221211111122211222212121111111111111111", "positions_angstrom": [[1.993, 1.491, 9.025], [4.124, 2.274, 7.628], [4.803, 8.357, 12.12], [9.264, 4.665, 6.104], [8.879, 8.675, 9.975], [5.684, 2.677, 5.597], [5.128, 10.47, 9.609], [3.512, 3.908, 11.423], [8.383, 0.601, 10.574], [8.797, 4.752, 7.659], [9.569, 6.486, 11.257], [0.912, 5.709, 9.804], [2.145, 7.383, 8.089], [10.11, 0.345, 8.781], [6.149, 5.316, 10.629], [10.089, 8.798, 12.333], [3.551, 3.373, 9.905], [0.971, 0.713, 8.018], [4.201, 2.12, 6.023], [4.209, 0.537, 5.661], [8.827, 8.846, 6.114], [2.276, 9.113, 12.387], [8.767, 10.146, 9.341], [0.707, 1.694, 6.735], [6.186, 9.282, 6.093], [2.077, 8.446, 6.856], [9.853, 7.606, 6.424], [4.667, 9.713, 6.481], [2.844, 2.885, 15.856], [4.294, 2.285, 15.398], [7.381, 5.038, 11.651], [6.517, 4.549, 9.242], [0.854, 7.152, 9.053], [8.547, 3.915, 11.452], [7.365, 2.613, 7.728], [5.933, 1.355, 10.085], [4.688, 10.034, 8.07], [3.875, 10.348, 10.66], [1.292, 6.715, 12.337], [1.046, 8.293, 10.21], [2.754, 4.46, 15.556], [10.065, 7.369, 8.05], [2.804, 2.816, 5.45], [7.881, 3.848, 8.645], [3.998, 0.046, 13.458], [7.11, 1.267, 11.279], [1.689, 9.894, 7.46], [1.978, 3.761, 7.727], [10.053, 4.225, 12.024], [3.496, 7.364, 15.015], [3.549, 8.567, 6.18], [7.71, 10.076, 8.117], [3.781, 9.677, 12.153], [0.578, 5.483, 11.424], [2.926, 2.761, 8.595], [8.186, 3.61, 5.431], [1.425, 3.113, 6.341], [6.19, 9.361, 10.123], [8.985, 7.96, 11.428], [7.507, 8.149, 12.116], [6.148, 8.196, 11.213], [7.726, 2.615, 12.002], [6.391, 0.055, 18.025], [1.055, 8.252, 11.839], [9.304, 6.249, 5.687], [7.235, 2.443, 6.105], [7.643, 9.903, 6.506], [7.726, 0.898, 5.815], [8.818, 3.513, 9.895], [2.02, 4.474, 11.765], [0.268, 4.088, 5.771], [0.856, 7.983, 5.872], [8.227, 4.845, 23.516], [5.553, 6.266, 17.046], [1.683, 3.092, 23.14], [4.707, 5.056, 11.365], [8.225, 1.346, 23.512], [0.211, 10.093, 21.755], [9.598, 8.342, 22.042], [10.339, 2.635, 17.176], [9.362, 1.252, 15.198], [0.209, 3.094, 21.753], [5.342, 6.575, 19.019], [0.835, 9.467, 15.496], [9.611, 4.902, 19.922], [2.934, 10.1, 21.557], [4.641, 8.706, 19.85], [1.684, 10.093, 23.143], [1.684, 6.592, 23.136], [6.934, 6.593, 23.144], [4.394, 4.799, 19.96], [3.362, 3.2, 19.327], [4.35, 8.345, 22.039], [3.1, 10.012, 19.08], [2.978, 8.345, 23.509], [6.505, 9.878, 19.782], [8.478, 6.568, 19.385], [7.921, 4.305, 15.498], [6.93, 3.092, 23.141], [3.012, 2.61, 17.455], [10.472, 9.968, 19.287], [5.15, 1.338, 17.106], [0.535, 1.344, 23.569], [6.942, 7.906, 19.247], [2.978, 4.842, 23.507], [9.597, 1.343, 22.041], [3.158, 6.236, 16.419], [5.786, 8.347, 23.569], [5.46, 3.092, 21.751], [8.207, 2.995, 18.354], [1.436, 0.528, 18.382], [1.265, 6.752, 17.099], [6.81, 3.16, 19.719], [2.936, 6.595, 21.553], [1.597, 8.639, 19.439], [5.462, 6.595, 21.754], [4.345, 1.342, 22.041], [0.537, 4.846, 23.566], [8.453, 7.766, 15.151], [8.185, 10.093, 21.558], [6.933, 10.093, 23.141], [9.596, 4.844, 22.042], [8.228, 8.343, 23.514], [8.316, 2.599, 16.255], [0.537, 8.34, 23.567], [10.247, 3.148, 19.037], [0.424, 0.706, 16.278], [9.548, 8.243, 19.965], [1.577, 4.246, 19.225], [6.665, 1.304, 20.322], [3.849, 1.27, 19.886], [8.184, 6.593, 21.558], [0.212, 6.592, 21.747], [5.785, 4.843, 23.566], [9.874, 1.36, 19.945], [1.716, 1.927, 15.225], [4.349, 4.843, 22.037], [5.784, 1.342, 23.567], [2.931, 3.089, 21.554], [2.976, 1.345, 23.517], [5.345, 2.91, 18.383], [8.182, 3.097, 21.557], [6.638, 1.58, 15.756], [5.464, 10.094, 21.748], [6.096, 6.88, 10.302], [8.239, 9.846, 14.094], [6.879, 5.267, 19.477], [6.548, 0.52, 12.591], [5.216, 1.686, 13.665], [9.679, 9.842, 17.544], [10.161, 7.95, 16.315], [3.517, 6.53, 12.993], [1.59, 6.499, 19.272], [7.454, 6.227, 16.032], [3.447, 6.686, 18.424], [3.842, 10.291, 17.288], [3.045, 9.489, 15.181], [8.977, 6.514, 17.523], [1.22, 2.771, 13.147], [3.899, 2.865, 12.562]]}, "structure_after_r2SCAN": {"cell_angstrom": [10.5, 10.5, 29.0], "elements": "O O O Si O O Si Si O O O O O O Si O O Si Si O O O Si O O Si Si Si Si O O O Si Si O O O O O O O O O Si O Si O O O O O O Si Si Si O Si O Si O Si O O Si O Si Si O O O O O O O Hf O O O Hf O O O Hf O O O O Hf Hf Hf O Hf Hf Hf O Hf Hf O Hf O Hf Hf O O O Hf Hf O O O O O Hf O O O Hf O O O Hf Hf O Hf O Hf Hf O O O O O O O O O Hf O O O O O O O O Na O O In O In Na In In O O Na O Na O", "tags": "0010101110110011100001100000111101010111100011001100110001111111000011002121222112111212221121211121112122122111121222122221211111122211222212121111111111111111", "positions_angstrom": [[1.993, 1.491, 9.025], [4.124, 2.274, 7.628], [4.708, 8.268, 12.08], [9.264, 4.665, 6.104], [8.845, 8.657, 9.943], [5.684, 2.677, 5.597], [5.092, 10.434, 9.618], [3.463, 3.831, 11.438], [8.342, 0.561, 10.593], [8.797, 4.752, 7.659], [9.525, 6.448, 11.188], [0.914, 5.704, 9.792], [2.145, 7.383, 8.089], [10.11, 0.345, 8.781], [6.107, 5.23, 10.656], [9.994, 8.742, 12.314], [3.546, 3.386, 9.899], [0.971, 0.713, 8.018], [4.201, 2.12, 6.023], [4.209, 0.537, 5.661], [8.827, 8.846, 6.114], [2.18, 9.107, 12.386], [8.761, 10.144, 9.34], [0.707, 1.694, 6.735], [6.186, 9.282, 6.093], [2.077, 8.446, 6.856], [9.853, 7.606, 6.424], [4.667, 9.713, 6.481], [2.347, 2.722, 15.738], [3.797, 2.114, 15.322], [7.373, 5.023, 11.648], [6.5, 4.487, 9.266], [0.854, 7.152, 9.053], [8.525, 3.889, 11.441], [7.365, 2.613, 7.728], [5.905, 1.309, 10.079], [4.688, 10.034, 8.07], [3.835, 10.311, 10.673], [1.211, 6.693, 12.33], [1.014, 8.289, 10.211], [2.275, 4.289, 15.403], [10.065, 7.369, 8.05], [2.804, 2.816, 5.45], [7.881, 3.848, 8.645], [3.956, -0.115, 13.502], [7.063, 1.238, 11.289], [1.689, 9.894, 7.46], [1.978, 3.761, 7.727], [10.028, 4.211, 12.021], [3.086, 7.225, 14.917], [3.549, 8.567, 6.18], [7.71, 10.076, 8.117], [3.713, 9.605, 12.146], [0.54, 5.464, 11.398], [2.926, 2.761, 8.595], [8.186, 3.61, 5.431], [1.425, 3.113, 6.341], [6.122, 9.285, 10.099], [8.915, 7.91, 11.375], [7.425, 8.057, 12.044], [6.051, 8.107, 11.166], [7.704, 2.591, 11.977], [5.814, -0.132, 17.925], [0.971, 8.229, 11.836], [9.304, 6.249, 5.687], [7.235, 2.443, 6.105], [7.643, 9.903, 6.506], [7.726, 0.898, 5.815], [8.828, 3.507, 9.887], [1.999, 4.471, 11.752], [0.268, 4.088, 5.771], [0.856, 7.983, 5.872], [7.61, 4.677, 23.414], [5.027, 6.049, 16.956], [1.066, 2.924, 23.038], [4.728, 4.902, 11.478], [7.608, 1.178, 23.41], [-0.406, 9.926, 21.653], [8.981, 8.175, 21.939], [9.814, 2.478, 17.083], [8.859, 1.057, 15.127], [-0.408, 2.927, 21.651], [4.759, 6.391, 18.91], [0.361, 9.311, 15.413], [9.005, 4.714, 19.82], [2.317, 9.932, 21.455], [4.04, 8.552, 19.749], [1.067, 9.926, 23.04], [1.067, 6.424, 23.034], [6.317, 6.425, 23.042], [3.764, 4.652, 19.848], [2.786, 3.027, 19.223], [3.733, 8.177, 21.937], [2.499, 9.839, 18.961], [2.361, 8.177, 23.406], [5.9, 9.701, 19.684], [7.881, 6.397, 19.29], [7.421, 4.146, 15.388], [6.314, 2.925, 23.039], [2.445, 2.456, 17.347], [9.869, 9.8, 19.174], [4.58, 1.17, 17.025], [-0.082, 1.176, 23.466], [6.343, 7.724, 19.145], [2.361, 4.675, 23.405], [8.98, 1.176, 21.939], [2.664, 6.07, 16.263], [5.17, 8.179, 23.467], [4.843, 2.924, 21.649], [7.647, 2.814, 18.234], [0.848, 0.402, 18.331], [0.737, 6.555, 16.911], [6.264, 2.971, 19.61], [2.319, 6.427, 21.451], [0.992, 8.462, 19.292], [4.845, 6.427, 21.652], [3.728, 1.175, 21.939], [-0.08, 4.678, 23.464], [7.956, 7.577, 15.033], [7.568, 9.926, 21.456], [6.316, 9.926, 23.039], [8.979, 4.676, 21.939], [7.611, 8.176, 23.412], [7.841, 2.448, 16.151], [-0.08, 8.173, 23.465], [9.677, 2.967, 18.945], [-0.055, 0.551, 16.173], [8.935, 8.084, 19.864], [0.991, 4.068, 19.102], [6.073, 1.128, 20.237], [3.262, 1.088, 19.781], [7.567, 6.426, 21.456], [-0.405, 6.425, 21.645], [5.169, 4.675, 23.464], [9.256, 1.188, 19.846], [1.222, 1.76, 15.098], [3.732, 4.675, 21.935], [5.167, 1.175, 23.465], [2.314, 2.921, 21.452], [2.36, 1.177, 23.414], [4.764, 2.733, 18.317], [7.565, 2.929, 21.455], [6.129, 1.447, 15.695], [4.847, 9.927, 21.646], [5.95, 6.777, 10.287], [7.853, 9.667, 13.996], [6.288, 5.079, 19.407], [6.456, 0.518, 12.589], [5.048, 1.595, 13.706], [9.143, 9.658, 17.417], [9.653, 7.783, 16.191], [3.416, 6.438, 12.9], [1.014, 6.323, 19.063], [6.94, 6.065, 15.936], [2.888, 6.566, 18.276], [3.243, 10.149, 17.182], [2.575, 9.358, 14.989], [8.437, 6.362, 17.444], [1.096, 2.657, 12.962], [3.734, 2.703, 12.528]]}, "run_times": ["melt and quench of 2 cells with the learned potential PET-MAD, 64 runs (160 atoms): 1,886 to 6,805 s each on 4 vCPUs (AMD EPYC, Intel Xeon).", "r²SCAN relaxation, 128 runs (160 atoms): 115 to 591 s each on 16 vCPUs (AMD EPYC, Intel Xeon).", "HSE06 single point, 4 runs (160 atoms): 429 to 851 s each on 16 vCPUs (AMD EPYC, Intel Xeon)."]}